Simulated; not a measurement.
{"formula": "BaFe8As4", "space_group": "I4/m", "property": "Bader charges", "method": {"name": "r²SCAN, with Bader's analysis of the density", "program": "our DFT code", "known_error": "In our tests on over 100 crystals, our DFT code's and VASP's mean charges of an element differed by 0.01 e in the median, and by about 0.3 e at most, in perchlorates, where our DFT code's match a calculation with all the electrons."}, "notes": ["Sites are numbered by element in the order of the structure's list, and are given only where an element's atoms differ by 0.05 e or more.", "A Bader charge is not an oxidation state: in a salt it's usually smaller, and in an alloy it also counts how the atoms share the space.", "Our own script averages the atoms' charges, and gives any maximum of the density on a bond between two like atoms of a non-metal or metalloid to those atoms.", "Electrons between the atoms, as in an electride, count as an atom's unless the density has a maximum there.", "The remaining notes are on the crystal's structure and ground state.", "r²SCAN puts the magnetic metals Cr, Fe and Co too low in energy beside many of their compounds, so one that has been made can seem unstable, most of all where that element is among its competing phases.", "r²SCAN can give a metal moments that are too large, or that the real one lacks, and can choose the wrong order."], "caution": "The crystal's structure or ground state is in some doubt; see the notes after the results.", "values": {"mean_charges_e": {"Ba": 1.31, "Fe": 0.33, "As": -0.99}, "charges_of_unlike_sites_e": {"Fe1": 0.29, "Fe2": 0.38}, "mean_basin_volumes_Å3": {"Ba": 25.5, "Fe": 12.4, "As": 22.0}}, "structure": {"cell": {"a": 10.522, "c": 3.838}, "sites": [["Ba", "2a", 0, 0, 0], ["Fe", "8h", 0.0217, 0.3766, 0], ["Fe", "8h", 0.2081, 0.6614, 0], ["As", "8h", 0.2502, 0.4232, 0]], "relaxed_in": "r²SCAN", "starting_structure": "a calculated one from the Open Quantum Materials Database"}, "ground_state": {"method": "r²SCAN", "program": "our DFT code", "energy_above_hull_meV_per_atom": 35, "magnetic_order": "antiferromagnetic"}, "notes_on_the_results": {"notes": ["The remaining notes are on the crystal's structure and ground state.", "In its magnetic order, a distortion strains the crystal by up to 1.4% and shifts atoms by up to 0.06 Å, which is averaged out in the structure that is given."]}, "run_times": {"this_property": ["Our DFT code, r²SCAN single point with Bader charges (26 atoms, 324 k-points, spin-polarised): 2.8 min on 16 vCPUs (AMD EPYC)."]}}